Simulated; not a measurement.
{"formula": "Na2ScPuO6", "space_group": "R-3", "property": "Bader charges", "method": {"name": "r²SCAN+U (U = 1 eV on Pu), with Bader's analysis of the density", "program": "our DFT code", "known_error": "In our tests on over 100 crystals, our DFT code's and VASP's mean charges of an element differed by 0.01 e in the median, and by about 0.3 e at most, in perchlorates, where our DFT code's match a calculation with all the electrons."}, "notes": ["A Bader charge is not an oxidation state: in a salt it's usually smaller, and in an alloy it also counts how the atoms share the space.", "Our own script averages the atoms' charges, and gives any maximum of the density on a bond between two like atoms of a non-metal or metalloid to those atoms.", "The values leave out spin–orbit coupling.", "The remaining notes are on the crystal's structure and ground state.", "With spin–orbit coupling a gap in r²SCAN+U is usually too narrow, so it needn't be nearer the real one than the gap without.", "r²SCAN+U can choose the wrong magnetic order, or give one to a crystal that really has none."], "caution": "The crystal's structure or ground state is in some doubt; see the notes after the results.", "values": {"mean_charges_e": {"Na": 0.89, "Sc": 2.13, "Pu": 2.78, "O": -1.11}, "mean_basin_volumes_Å3": {"Na": 8.5, "Sc": 8.4, "Pu": 12.9, "O": 14.8}}, "structure": {"cell": {"a": 5.623, "c": 13.896}, "sites": [["Na", "6c", 0, 0, 0.2533], ["Sc", "3a", 0, 0, 0], ["Pu", "3b", 0, 0, 0.5], ["O", "18f", 0.0105, 0.424, 0.2488]], "relaxed_in": "r²SCAN+U (U = 1 eV on Pu)", "starting_structure": "a calculated one from the Alexandria database"}, "ground_state": {"method": "r²SCAN+U", "program": "our DFT code", "energy_above_hull_meV_per_atom": 50, "magnetic_order": "antiferromagnetic"}, "notes_on_the_results": {"notes": ["The remaining notes are on the crystal's structure and ground state.", "The ground state's moments on plutonium are the spins alone, without the orbital moments that spin–orbit coupling brings. The real moments on plutonium, and their order, may be quite different, or they may vanish."]}, "run_times": {"this_property": ["Our DFT code, r²SCAN+U single point with Bader charges (20 atoms, 200 k-points, spin-polarised): 91 s on 16 vCPUs (Intel Xeon)."]}}